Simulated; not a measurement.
{"formula": "CaMnTeO6", "space_group": "P312", "property": "shifts of the vibrations at Γ with pressure", "method": {"name": "harmonic modes at Γ, from force constants by displacements in r²SCAN+U, in cells with 2% less and more volume, with the shape and atoms relaxed, in the same magnetic order", "program": "The DFT code, with our own scripts for the modes and their slopes", "known_error": "We haven't tested a magnet's slopes against measurement, but in 14 insulators without moments, half of 62 measured slopes, all under 10 cm⁻¹ per GPa, were met within 0.4."}, "notes": ["A Grüneisen parameter is −d ln ν/d ln V, and a slope is that times the frequency over the bulk modulus, both at zero pressure and 0 K.", "Polar modes are taken at their transverse frequencies.", "The magnetic order lowers the symmetry, and so splits some lines. Their means are given.", "In our tests, two codes' Grüneisen parameters differed by up to 0.15 for lines above 170 cm⁻¹, and mostly by up to 0.4 for those from 90 to 150, and none under 90 was compared.", "The values leave out spin–orbit coupling.", "The remaining notes are on the crystal's structure and ground state.", "In our tests on oxides, the gap in r²SCAN with a U missed measured ones by 0.5 eV on average, and was about as often too wide as too narrow.", "r²SCAN+U can choose the wrong magnetic order, or give one to a crystal that really has none."], "structure": {"cell": {"a": 5.051, "c": 5.057}, "sites": [["Ca", "1a", 0, 0, 0], ["Mn", "1d", "1/3", "2/3", 0.5], ["Te", "1f", "2/3", "1/3", 0.5], ["O", "6l", 0.0031, 0.3732, 0.7099]], "relaxed_in": "r²SCAN+U (U = 1.7 eV on Mn)", "starting_structure": "a calculated one, made by putting other elements into a structure from the Materials Project or the Crystallography Open Database and relaxing it with the learned potential PET-OMat"}, "values": {"highest_mode_slope_cm-1_per_GPa": 4.7, "highest_mode_gruneisen_parameter": 0.71, "least_gruneisen_parameter_of_modes_from_50_cm-1": -0.25, "modes": [{"frequency_cm-1": 190, "symmetry": "A2", "allowed_in": "infrared", "gruneisen_parameter": -0.25, "slope_cm-1_per_GPa": -0.5, "kinetic_energy_and_motion": "O 40%, Ca 24%, Mn 23%"}, {"frequency_cm-1": 193, "symmetry": "E", "allowed_in": "Raman and infrared", "gruneisen_parameter": 3.16, "slope_cm-1_per_GPa": 5.7, "kinetic_energy_and_motion": "Ca 86%"}, {"frequency_cm-1": 210, "symmetry": "A2", "allowed_in": "infrared", "gruneisen_parameter": 0.46, "slope_cm-1_per_GPa": 0.9, "kinetic_energy_and_motion": "Ca 36%, Te 31%, Mn 22%"}, {"frequency_cm-1": 248, "symmetry": "E", "allowed_in": "Raman and infrared", "gruneisen_parameter": 0.35, "slope_cm-1_per_GPa": 0.8, "kinetic_energy_and_motion": "O 97%"}, {"frequency_cm-1": 299, "symmetry": "A2", "allowed_in": "infrared", "gruneisen_parameter": 2.07, "slope_cm-1_per_GPa": 5.8, "kinetic_energy_and_motion": "O 61%, Ca 27%"}, {"frequency_cm-1": 334, "symmetry": "E", "allowed_in": "Raman and infrared", "gruneisen_parameter": 0.14, "slope_cm-1_per_GPa": 0.5, "kinetic_energy_and_motion": "O 78%, Te 22%"}, {"frequency_cm-1": 349, "symmetry": "A1", "allowed_in": "Raman", "gruneisen_parameter": 0.5, "slope_cm-1_per_GPa": 1.6, "kinetic_energy_and_motion": "O 100%"}, {"frequency_cm-1": 395, "symmetry": "E", "allowed_in": "Raman and infrared", "gruneisen_parameter": 0.48, "slope_cm-1_per_GPa": 1.8, "kinetic_energy_and_motion": "Mn 53%, O 25%, Te 22%"}, {"frequency_cm-1": 487, "symmetry": "E", "allowed_in": "Raman and infrared", "gruneisen_parameter": 0.99, "slope_cm-1_per_GPa": 4.5, "kinetic_energy_and_motion": "O 78%, Mn 21%; stretches Mn–O"}, {"frequency_cm-1": 525, "symmetry": "E", "allowed_in": "Raman and infrared", "gruneisen_parameter": 0.91, "slope_cm-1_per_GPa": 4.5, "kinetic_energy_and_motion": "O 98%; stretches Mn–O"}, {"frequency_cm-1": 571, "symmetry": "A2", "allowed_in": "infrared", "gruneisen_parameter": 0.72, "slope_cm-1_per_GPa": 3.9, "kinetic_energy_and_motion": "O 86%; stretches Mn–O"}, {"frequency_cm-1": 597, "symmetry": "E", "allowed_in": "Raman and infrared", "gruneisen_parameter": 0.81, "slope_cm-1_per_GPa": 4.6, "kinetic_energy_and_motion": "O 95%; stretches Te–O"}, {"frequency_cm-1": 632, "symmetry": "A1", "allowed_in": "Raman", "gruneisen_parameter": 0.78, "slope_cm-1_per_GPa": 4.6, "kinetic_energy_and_motion": "O 100%; stretches Mn–O"}, {"frequency_cm-1": 640, "symmetry": "A2", "allowed_in": "infrared", "gruneisen_parameter": 0.67, "slope_cm-1_per_GPa": 4.0, "kinetic_energy_and_motion": "O 72%; stretches Te–O"}, {"frequency_cm-1": 697, "symmetry": "E", "allowed_in": "Raman and infrared", "gruneisen_parameter": 0.78, "slope_cm-1_per_GPa": 5.1, "kinetic_energy_and_motion": "O 94%; stretches Te–O"}, {"frequency_cm-1": 701, "symmetry": "A1", "allowed_in": "Raman", "gruneisen_parameter": 0.71, "slope_cm-1_per_GPa": 4.7, "kinetic_energy_and_motion": "O 100%; stretches Te–O"}], "bulk_modulus_GPa": 106, "percent_change_of_axes_for_1_percent_of_volume": {"a": 0.17, "c": 0.65}}, "ground_state": {"method": "r²SCAN+U", "program": "dft", "energy_above_hull_meV_per_atom": 0, "magnetic_order": "antiferromagnetic"}, "notes_on_the_results": {"notes": ["A separate calculation of its harmonic spectrum, by frozen waves, found no imaginary mode at its own wavevectors."]}, "run_times": {"this_property": ["r²SCAN+U relaxation in a fixed cell, 7 runs (36 atoms, 98 k-points, spin-polarised): from 77 s (2 steps) to 2.4 min (5 steps) on 16 vCPUs (AMD EPYC), summing to 14 min.", "r²SCAN+U finite-difference Γ-point phonons with their ground state, 3 runs (36 atoms, 30 k-points, spin-polarised): 32 to 55 min each on 16 vCPUs (Intel Xeon), summing to 2.0 h.", "Together these used 36 vCPU-hours."]}}